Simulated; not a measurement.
{"formula": "Mn4SiO7", "space_group": "P6_3", "property": "refractive index and optical absorption", "method": {"name": "r²SCAN+U by independent particles, moved to HSE06's gap, without excitons, local fields, phonons or spin–orbit coupling", "program": "dft", "known_error": "We have no test on magnets, and in our tests on 54 other crystals with direct gaps over 1.2 eV, it missed the refractive index measured below the gap by 3% on average."}, "notes": ["In a magnet one shift for all transitions is crude, and those within an ion's own shell, which colour many such crystals, are missing.", "The onsets share the error of HSE06's gap. In our tests on 44 magnetic insulators of 3d metals, HSE06 missed the measured gap, mostly an edge of absorption, by 0.7 eV on average, and was usually too wide.", "Coordinates of k are in the reciprocal axes of the conventional cell.", "The remaining notes are on the crystal's structure and ground state.", "In our tests on oxides, the gap in r²SCAN with a U missed measured ones by 0.5 eV on average, and was about as often too wide as too narrow.", "r²SCAN+U can choose the wrong magnetic order, or give one to a crystal that really has none."], "values": {"refractive_index_at_long_wavelengths": 2.21, "electronic_permittivity": 4.86, "refractive_index_at_589_nm": 2.61, "refractive_index_at_589_nm_by_polarisation": {"across c": 2.45, "along c": 2.91}, "birefringence_at_long_wavelengths": 0.225, "birefringence_at_589_nm": 0.465, "abbe_number": null, "onset_of_direct_absorption_at_1_per_μm_eV": 2.45, "onset_above_band_gap_eV": 0.02, "onset_of_direct_absorption_at_10_per_μm_eV": 2.45, "direct_absorption_at_589_nm_per_μm": 0, "efficiency_of_an_ideal_solar_cell_0.5_μm_thick_by_direct_absorption_percent": 13.4}, "measured": ["Measured on Mn4SiO7 (welinite): refractive index 1.88 (at 589 nm, along c).", "Measured on Mn4SiO7 (welinite): refractive index 1.864 (at 589 nm, in the basal plane)."], "structure": {"cell": {"a": 8.024, "c": 4.876}, "sites": [["Mn", "2a", 0, 0, 0], ["Mn", "6c", 0.113, 0.4077, 0.4913], ["Si", "2b", "1/3", "2/3", 0.9261], ["O", "2b", "1/3", "2/3", 0.2594], ["O", "6c", 0.0505, 0.8461, 0.2506], ["O", "6c", 0.1296, 0.6244, 0.7867]], "relaxed_in": "r²SCAN+U (U = 1.7 eV on Mn)", "starting_structure": "a calculated one from the Materials Project"}, "ground_state": {"method": "r²SCAN+U", "program": "dft", "energy_above_hull_meV_per_atom": 44, "magnetic_order": "antiferromagnetic"}, "notes_on_the_results": {"notes": ["Every transition is moved up by 0.89 eV, which makes the least direct gap 2.45 eV, as in HSE06. That is also its band gap, to within 0.02 eV.", "The transition across r²SCAN+U's least direct gap, at a point near k = (0.38, 0.17, 0.37), is weak: its Kane energy 2|p|²/m is 0.13 eV, as a mean over polarisations (0.01 across c and 0.38 along c). No transition at that point up to 3.0 eV higher has a mean Kane energy of 1 eV. But absorption is strong just above that gap, so the transition across the least direct gap doesn't describe the edge.", "Up to 9 eV, the mean ε₂, smoothed by 0.1 eV, has peaks of 8.2 at 2.6 eV, 2.7 at 3.2 eV, 3.1 at 4.2 eV and 3.1 at 6.4 eV.", "The mean index rises by 0.8921 from 656 to 486 nm, for an Abbe number of 1.8, which doesn't count, since the crystal absorbs at or near those wavelengths.", "Sunlight (AM1.5G) offers 7.1 mA/cm² above the band gap of 2.43 eV, of which a film 500 nm thick on a mirror, with no reflection at its front, absorbs 6.8. With only the radiative loss of a perfect absorber with that gap, a film's efficiency would be 13.4%."]}, "run_times": {"this_property": ["HSE06 single point with band energies (24 atoms, 45 k-points, bands at 9 k-points, spin-polarised): 2.2 min on 16 vCPUs (AMD EPYC).", "r²SCAN+U single point with independent-particle optics (24 atoms, 200 k-points, 209 bands, k·p interpolation between the k-points, spin-polarised): 2.0 min on 16 vCPUs (Intel Xeon).", "r²SCAN+U single point with independent-particle optics (24 atoms, 200 k-points, 1 k-point for the optics, 73 empty bands, spin-polarised): 90 s on 16 vCPUs (Intel Xeon).", "Together these used 92 vCPU-minutes."]}}